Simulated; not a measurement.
{"material": "Al(001) on KMgF₃(110) (cubic perovskite structure)", "family": "metal films on oxides and halides", "design": {"metal": "Al(001)", "substrate": "KMgF3(110)"}, "interface": "Al(001) on KMgF₃(110) (cubic perovskite structure)", "metal_structure": "fcc", "model": "A clean film on a clean face, at 0 K. It is strained to a common cell with at least six of its atoms to a layer, and never to a smaller one or a multiple of that, even where the two lattices match, so it usually meets the face at many different sites. The work of adhesion is the work to part them, or twice the metal's surface energy if that is less. The contact angle follows from it by the Young–Dupré equation.", "method": "r²SCAN+rVV10 with PAW at 450 eV, in the DFT code. The learned potential PET-MAD searched for the face's reconstruction and the film's placing, and DFT relaxed the lowest that it found, with the ceramic's lower half held and the film's outer layers rigid. There is no dipole correction. Each material's crystal and surface energy, and an insulator's band edges, were calculated once beforehand, and aren't among this design's timed runs.", "check_against_measurements": {"summary": "The work of adhesion was compared with published wetting, mostly read at second hand (Harding 1970, Ogino 1973, Li 1992, Gladkikh 2015, and others). Nearly all is of liquid drops, whose works were divided by 0.78, the median ratio of the liquids' measured tensions to the calculated surface energies. On 46 pairs, changes were 0.73 J/m² off, against 0.84 for predicting none, but changes of substrate alone were no better than predicting none, and Fe, Co and Ni on silica came out about 1 J/m² too low. So the least change is supported only for a change of metal. A single contact angle, fitted to all pairs, does better, at 0.60. Pairs that reacted in the laboratory were left out, though some are allowed here, such as Ti on MgO. The angle was not scored, and the height and the barrier are unchecked. Three pairs that were found later, on Y₂O₃ and BaTiO₃, were missed by 0.4 to 0.6 J/m², and leave those figures nearly as they are. Only 16 of the listed crystals were compared, so the rest are unchecked, as are films of Sb, Bi and compounds.", "properties": {"work of adhesion": {"bar": "missed, with an error in a change of 0.73 J/m² where at most 0.45 was allowed, and 73% of signs right where 80% were needed", "least_change_taken_as_resolved": "0.8 J/m²"}}, "failed": {"a work of adhesion's change between two substrates": "an error in a change of 0.68 J/m², against a bar of 0.45 and 0.60 for predicting no change"}}, "warnings": ["This face is polar, so half of its outermost plane was moved to the slab's other side. A real one may be compensated otherwise."], "work_of_adhesion_J_per_m2": 0.55, "work_to_part_J_per_m2": 0.55, "work_to_part_before_sides_relax_J_per_m2": 0.78, "work_to_part_by_PET_MAD_J_per_m2": 0.44, "given_back_as_sides_relax_J_per_m2": {"film": 0.05, "ceramic": 0.18}, "contact_angle_degrees": 123, "metal_surface_energy_J_per_m2": 1.2, "ceramic_surface_energy_mean_of_both_faces_J_per_m2": 0.98, "first_layer_above_highest_ceramic_atom_angstrom": 1.94, "first_layer_to_nearest_ceramic_atom": {"Al–F": {"least_angstrom": 1.88, "mean_angstrom": 2.86, "film_atoms": 14, "film_atoms_near_the_least": 5, "near_means_within_angstrom": 0.35}, "Al–K": {"least_angstrom": 3.54, "mean_angstrom": 3.71, "film_atoms": 14, "film_atoms_near_the_least": 12, "near_means_within_angstrom": 0.35}, "Al–Mg": {"least_angstrom": 3.44, "mean_angstrom": 3.7, "film_atoms": 14, "film_atoms_near_the_least": 10, "near_means_within_angstrom": 0.35}}, "in_the_top_angstrom_of_a_cell_of_the_bare_face": "1 F and 1 K", "area_angstrom2": 111.0, "film_principal_strains": [0.0033, -0.0068], "angle_as_laid_between_film_shortest_in_plane_bond_and_face_shortest_repeat_degrees": 0.0, "k_mesh": [5, 2, 1], "electron_barrier_with_HSE06_edges_eV": 2.5, "ceramic_HSE06_gap_on_its_mesh_eV": 9.72, "barrier_range_over_the_middle_atoms_eV": 0.34, "barrier_definition": "The bulk's HSE06 conduction edge, lined up on the electrostatic potential at the slab's middle atoms, less the slab's r²SCAN+rVV10 Fermi level. The range is the span of those atoms' line-ups. That span is between single sites of a thin, relaxed slab, and isn't the mean's error. In 173 test designs the innermost atoms alone moved the mean by at most about 0.25 eV.", "bulk_HSE06_and_r2SCAN_edges_seconds_on_16_CPUs": 21, "crystals": ["KMgF₃ is indexed in Pm-3m, with a = 3.962 Å, as DFT relaxed it. It started from the Crystallography Open Database's entry 9006966, which PET-MAD relaxed first."], "structure_relaxed_by_PET_MAD": {"cell_angstrom": [[-5.603, 0.0, 0.0], [0.0, -19.811, 0.0], [0.0, 0.0, 27.18]], "elements": ["F", "F", "F", "F", "F", "K", "K", "K", "K", "K", "Mg", "Mg", "Mg", "Mg", "Mg", "F", "F", "F", "F", "F", "F", "F", "F", "F", "F", "F", "F", "F", "F", "F", "K", "K", "K", "K", "K", "Mg", "Mg", "Mg", "Mg", "Mg", "F", "F", "F", "F", "F", "F", "F", "F", "F", "F", "F", "F", "F", "F", "F", "K", "K", "K", "K", "K", "Mg", "Mg", "Mg", "Mg", "Mg", "F", "F", "F", "F", "F", "F", "F", "F", "F", "F", "Al", "Al", "Al", "Al", "Al", "Al", "Al", "Al", "Al", "Al", "Al", "Al", "Al", "Al", "Al", "Al", "Al", "Al", "Al", "Al", "Al", "Al", "Al", "Al", "Al", "Al", "Al", "Al", "Al", "Al", "Al", "Al", "Al", "Al", "Al", "Al", "Al", "Al", "Al", "Al", "Al", "Al", "Al", "Al", "Al", "Al", "Al", "Al", "Al", "Al", "Al", "Al", "Al", "Al", "Al", "Al"], "positions_angstrom": [[-1.379, -13.869, 5.5], [-1.379, -9.907, 5.5], [-1.379, -5.945, 5.5], [-1.379, -1.983, 5.5], [-1.379, -17.832, 5.5], [-0.12, -15.851, 6.448], [-0.12, -11.889, 6.448], [-0.12, -7.927, 6.448], [-0.12, -3.965, 6.448], [-0.12, -0.002, 6.448], [-2.749, -13.869, 6.76], [-2.749, -9.907, 6.76], [-2.749, -5.945, 6.76], [-2.749, -1.982, 6.76], [-2.749, -17.831, 6.76], [-2.992, -15.85, 6.668], [-2.992, -11.888, 6.668], [-2.992, -7.926, 6.668], [-2.992, -3.963, 6.668], [-2.992, -0.001, 6.668], [-1.559, -13.868, 8.272], [-1.559, -9.906, 8.272], [-1.559, -5.944, 8.272], [-1.559, -1.981, 8.272], [-1.559, -17.83, 8.272], [-4.391, -13.868, 7.838], [-4.391, -9.906, 7.838], [-4.391, -5.944, 7.838], [-4.391, -1.982, 7.838], [-4.391, -17.831, 7.838], [-2.802, -15.848, 9.455], [-2.802, -11.886, 9.455], [-2.802, -7.924, 9.455], [-2.802, -3.962, 9.455], [-2.802, 0.0, 9.455], [0.0, -13.868, 9.455], [0.0, -9.905, 9.455], [0.0, -5.943, 9.455], [0.0, -1.981, 9.455], [0.0, -17.83, 9.455], [0.0, -15.848, 9.455], [0.0, -11.886, 9.455], [0.0, -7.924, 9.455], [0.0, -3.962, 9.455], [0.0, 0.0, 9.455], [-4.115, -13.869, 10.772], [-4.125, -9.909, 10.805], [-4.108, -5.953, 10.777], [-4.107, -1.972, 10.774], [-4.125, -17.825, 10.805], [-1.238, -13.866, 11.043], [-1.241, -9.885, 11.094], [-1.232, -5.988, 11.09], [-1.232, -1.935, 11.092], [-1.243, -17.85, 11.091], [-5.557, -15.804, 12.285], [-5.559, -11.929, 12.291], [-5.503, -7.932, 12.366], [-5.586, -3.962, 12.322], [-5.506, 0.007, 12.369], [-2.793, -13.865, 12.192], [-2.809, -9.933, 12.232], [-2.805, -5.942, 12.214], [-2.806, -1.978, 12.214], [-2.81, -17.798, 12.232], [-2.665, -15.821, 12.203], [-2.668, -11.91, 12.204], [-2.765, -7.943, 12.316], [-2.676, -3.961, 12.199], [-2.769, 0.022, 12.314], [-4.202, -13.87, 13.532], [-4.138, -10.224, 13.625], [-4.199, -5.796, 13.55], [-4.204, -2.13, 13.546], [-4.132, -17.499, 13.628], [-6.966, -33.661, 15.583], [-6.951, -30.817, 15.63], [-6.981, -27.997, 15.642], [-6.966, -25.181, 15.608], [-6.971, -22.331, 15.608], [-6.981, -19.515, 15.643], [-6.945, -36.506, 15.634], [-9.762, -33.663, 15.419], [-9.752, -30.687, 15.438], [-9.79, -27.935, 15.851], [-9.766, -25.201, 15.407], [-9.769, -22.314, 15.408], [-9.79, -19.581, 15.849], [-9.748, -36.639, 15.436], [-8.373, -35.072, 17.584], [-8.375, -32.242, 17.584], [-8.358, -29.43, 17.661], [-8.349, -26.543, 17.674], [-8.377, -23.752, 17.588], [-8.353, -20.961, 17.677], [-8.356, -18.074, 17.659], [-5.542, -35.066, 17.591], [-5.545, -32.242, 17.59], [-5.581, -29.43, 17.665], [-5.588, -26.539, 17.678], [-5.55, -23.749, 17.592], [-5.592, -20.959, 17.681], [-5.577, -18.069, 17.664], [-6.96, -33.651, 19.685], [-6.96, -30.821, 19.685], [-6.96, -27.991, 19.685], [-6.96, -25.161, 19.685], [-6.96, -22.331, 19.685], [-6.96, -19.501, 19.685], [-6.96, -36.481, 19.685], [-9.762, -33.651, 19.685], [-9.762, -30.821, 19.685], [-9.762, -27.991, 19.685], [-9.762, -25.161, 19.685], [-9.762, -22.331, 19.685], [-9.762, -19.501, 19.685], [-9.762, -36.481, 19.685], [-8.361, -35.066, 21.68], [-8.361, -32.236, 21.68], [-8.361, -29.406, 21.68], [-8.361, -26.576, 21.68], [-8.361, -23.746, 21.68], [-8.361, -20.916, 21.68], [-8.361, -18.086, 21.68], [-5.56, -35.066, 21.68], [-5.56, -32.236, 21.68], [-5.56, -29.406, 21.68], [-5.56, -26.576, 21.68], [-5.56, -23.746, 21.68], [-5.56, -20.916, 21.68], [-5.56, -18.086, 21.68]]}, "structure_relaxed_by_DFT": {"cell_angstrom": [[-5.603, 0.0, 0.0], [0.0, -19.811, 0.0], [0.0, 0.0, 27.18]], "elements": ["F", "F", "F", "F", "F", "K", "K", "K", "K", "K", "Mg", "Mg", "Mg", "Mg", "Mg", "F", "F", "F", "F", "F", "F", "F", "F", "F", "F", "F", "F", "F", "F", "F", "K", "K", "K", "K", "K", "Mg", "Mg", "Mg", "Mg", "Mg", "F", "F", "F", "F", "F", "F", "F", "F", "F", "F", "F", "F", "F", "F", "F", "K", "K", "K", "K", "K", "Mg", "Mg", "Mg", "Mg", "Mg", "F", "F", "F", "F", "F", "F", "F", "F", "F", "F", "Al", "Al", "Al", "Al", "Al", "Al", "Al", "Al", "Al", "Al", "Al", "Al", "Al", "Al", "Al", "Al", "Al", "Al", "Al", "Al", "Al", "Al", "Al", "Al", "Al", "Al", "Al", "Al", "Al", "Al", "Al", "Al", "Al", "Al", "Al", "Al", "Al", "Al", "Al", "Al", "Al", "Al", "Al", "Al", "Al", "Al", "Al", "Al", "Al", "Al", "Al", "Al", "Al", "Al", "Al", "Al"], "positions_angstrom": [[-1.379, -13.869, 5.5], [-1.379, -9.907, 5.5], [-1.379, -5.945, 5.5], [-1.379, -1.983, 5.5], [-1.379, -17.832, 5.5], [-0.12, -15.851, 6.448], [-0.12, -11.889, 6.448], [-0.12, -7.927, 6.448], [-0.12, -3.965, 6.448], [-0.12, -0.002, 6.448], [-2.749, -13.869, 6.76], [-2.749, -9.907, 6.76], [-2.749, -5.945, 6.76], [-2.749, -1.982, 6.76], [-2.749, -17.831, 6.76], [-2.992, -15.85, 6.668], [-2.992, -11.888, 6.668], [-2.992, -7.926, 6.668], [-2.992, -3.963, 6.668], [-2.992, -0.001, 6.668], [-1.559, -13.868, 8.272], [-1.559, -9.906, 8.272], [-1.559, -5.944, 8.272], [-1.559, -1.981, 8.272], [-1.559, -17.83, 8.272], [-4.391, -13.868, 7.838], [-4.391, -9.906, 7.838], [-4.391, -5.944, 7.838], [-4.391, -1.982, 7.838], [-4.391, -17.831, 7.838], [-2.802, -15.848, 9.455], [-2.802, -11.886, 9.455], [-2.802, -7.924, 9.455], [-2.802, -3.962, 9.455], [-2.802, 0.0, 9.455], [0.0, -13.868, 9.455], [0.0, -9.905, 9.455], [0.0, -5.943, 9.455], [0.0, -1.981, 9.455], [0.0, -17.83, 9.455], [0.0, -15.848, 9.455], [0.0, -11.886, 9.455], [0.0, -7.924, 9.455], [0.0, -3.962, 9.455], [0.0, 0.0, 9.455], [-4.095, -13.867, 10.727], [-4.094, -9.909, 10.75], [-4.083, -5.949, 10.729], [-4.083, -1.974, 10.728], [-4.095, -17.824, 10.751], [-1.254, -13.866, 10.994], [-1.243, -9.882, 11.049], [-1.241, -5.995, 11.04], [-1.241, -1.926, 11.039], [-1.243, -17.85, 11.05], [-5.569, -15.792, 12.223], [-5.569, -11.938, 12.223], [-5.5, -7.946, 12.364], [-5.581, -3.96, 12.218], [-5.501, 0.025, 12.363], [-2.783, -13.866, 12.221], [-2.796, -9.937, 12.249], [-2.791, -5.94, 12.236], [-2.791, -1.981, 12.236], [-2.797, -17.795, 12.249], [-2.678, -15.82, 12.111], [-2.68, -11.911, 12.112], [-2.783, -7.942, 12.221], [-2.677, -3.96, 12.103], [-2.784, 0.022, 12.221], [-4.263, -13.863, 13.471], [-4.211, -10.251, 13.54], [-4.263, -5.764, 13.478], [-4.266, -2.149, 13.476], [-4.207, -17.47, 13.543], [-7.016, -33.658, 15.48], [-6.992, -30.81, 15.511], [-7.008, -28.01, 15.551], [-7.02, -25.185, 15.497], [-7.022, -22.32, 15.497], [-7.007, -19.494, 15.55], [-6.989, -36.504, 15.512], [-9.805, -33.663, 15.351], [-9.786, -30.686, 15.357], [-9.803, -27.931, 15.722], [-9.81, -25.184, 15.334], [-9.812, -22.333, 15.333], [-9.802, -19.586, 15.72], [-9.784, -36.642, 15.358], [-8.396, -35.068, 17.464], [-8.397, -32.251, 17.463], [-8.383, -29.433, 17.536], [-8.38, -26.544, 17.543], [-8.4, -23.754, 17.47], [-8.379, -20.965, 17.544], [-8.383, -18.076, 17.534], [-5.579, -35.066, 17.458], [-5.58, -32.252, 17.457], [-5.598, -29.434, 17.531], [-5.606, -26.538, 17.537], [-5.593, -23.754, 17.46], [-5.606, -20.97, 17.537], [-5.598, -18.076, 17.53], [-6.979, -33.659, 19.545], [-6.979, -30.829, 19.545], [-6.979, -27.999, 19.545], [-6.979, -25.169, 19.545], [-6.979, -22.338, 19.545], [-6.979, -19.508, 19.545], [-6.979, -36.489, 19.545], [-9.78, -33.659, 19.545], [-9.78, -30.829, 19.545], [-9.78, -27.999, 19.545], [-9.78, -25.169, 19.545], [-9.78, -22.338, 19.545], [-9.78, -19.508, 19.545], [-9.78, -36.489, 19.545], [-8.38, -35.074, 21.54], [-8.38, -32.244, 21.54], [-8.38, -29.414, 21.54], [-8.38, -26.584, 21.54], [-8.38, -23.754, 21.54], [-8.38, -20.924, 21.54], [-8.38, -18.093, 21.54], [-5.578, -35.074, 21.54], [-5.578, -32.244, 21.54], [-5.578, -29.414, 21.54], [-5.578, -26.584, 21.54], [-5.578, -23.754, 21.54], [-5.578, -20.924, 21.54], [-5.578, -18.093, 21.54]]}, "run_times": ["search of a film's placings with PET-MAD (131 atoms): 169 s on 16 vCPUs (AMD EPYC).", "r²SCAN+rVV10 relaxation of a slab, 5 runs (56 to 131 atoms): 28 to 354 s each on 16 vCPUs (AMD EPYC, Intel Xeon).", "r²SCAN+rVV10 levels of a slab (131 atoms): 56 s on 16 vCPUs (AMD EPYC)."]}